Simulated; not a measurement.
{"formula": "Sc3MnAl3Si2", "space_group": "P-62m", "property": "relaxed structure and formation energy", "method": {"name": "r²SCAN", "program": "dft", "known_error": "On magnetic metals in our tests, it missed measured formation enthalpies by 0.08 eV per atom and volumes by 2% on average. Its competing phases and elements may have used any of our builds. Put on one zero, their energies agreed within 0.13 meV per atom in nine of ten, but about one magnetic run in fifty ended in another state."}, "notes": ["A learned potential took the relaxation's first steps, and DFT finished it. No distortion of lower symmetry was looked for, except any that an order of spins or orbitals brings, so the crystal may be unstable against one.", "The hull is built from a list of measured and predicted phases of these elements, in the same method. Most of those were relaxed by a learned potential and then loosely by DFT, which in a few left the potential's cell as it was.", "In our tests the cohesive energies of 22 transition metals missed by 0.4 eV per atom on average, and a compound carries its elements' errors in proportion.", "The states at the Fermi level are averaged over about 0.1 eV.", "The formation energy is relative to hcp Sc (ferromagnetic in r²SCAN, unlike the real metal; the moments lower that metal by about 40 meV per Sc atom), antiferromagnetic δ-Mn (lower in r²SCAN than its usual form), fcc Al and diamond Si.", "Our list of phases has no other structure of this formula, so none was compared.", "r²SCAN can give a metal moments that are too large, or that the real one lacks, and can choose the wrong order."], "values": {"formation_energy_eV_per_atom": -0.643, "energy_above_hull_meV_per_atom": 0, "cohesive_energy_eV_per_atom": 4.58, "band_gap_eV": 0.0, "states_at_fermi_level_per_eV_per_atom": 0.46, "unenhanced_sommerfeld_coefficient_mJ_per_K2_per_mol_of_atoms": 1.08, "density_g_per_cm3": 3.54, "volume_Å3_per_atom": 17.03, "magnetic_order": "antiferromagnetic", "kind_of_order_is_decided_in_this_method": true, "net_moment_μB_per_formula_unit": 0.0, "dimensions_of_bonding": 3, "is_polar": false, "nearest_neighbours_Å": {"Al–Si": 2.57, "Mn–Al": 2.57, "Sc–Mn": 2.78}, "neighbours": {"Sc": "1 Mn at 2.78 Å, 4 Si at 2.83 Å, 6 Al (2 at 3.02 and 4 at 3.14 Å) and 4 Sc at 3.44 Å", "Mn": "6 Al at 2.57 Å and 3 Sc at 2.78 Å", "Al": "2 Si at 2.57 Å, 2 Mn at 2.57 Å, 2 Al at 2.78 Å and 6 Sc (2 at 3.02 and 4 at 3.14 Å)", "Si": "3 Al at 2.57 Å and 6 Sc at 2.83 Å"}, "shortest_distances_of_other_pairs_Å": {"Si–Si": 3.83}, "lowest_mixture_of_other_formulas": [{"formula": "ScSi", "space_group": "Cmcm", "share_of_atoms": 0.444, "formation_energy_eV_per_atom": -0.87, "structure_is_from": "the Materials Project"}, {"formula": "ScAl2", "space_group": "Fd-3m", "share_of_atoms": 0.333, "formation_energy_eV_per_atom": -0.53, "structure_is_from": "the Materials Project"}, {"formula": "MnAl", "space_group": "P4/mmm", "share_of_atoms": 0.222, "formation_energy_eV_per_atom": -0.324, "structure_is_from": "the Materials Project"}], "energy_above_that_mixture_meV_per_atom": -7}, "structure": {"cell": {"a": 6.634, "c": 4.022}, "sites": [["Sc", "3f", 0.4191, 0, 0], ["Mn", "1a", 0, 0, 0], ["Al", "3g", 0.758, 0, 0.5], ["Si", "2d", "1/3", "2/3", 0.5]], "relaxed_in": "r²SCAN", "before_relaxation": {"source": "a calculated one from the Open Quantum Materials Database", "space_group": "P-62m", "cell": {"a": 6.613, "c": 4.012}, "sites": [["Sc", "3f", 0.418, 0, 0], ["Mn", "1a", 0, 0, 0], ["Al", "3g", 0.7598, 0, 0.5], ["Si", "2d", "1/3", "2/3", 0.5]]}}, "notes_on_the_results": {"notes": ["The relaxed crystal is itself among the listed phases, one from OQMD."]}, "run_times": {"relaxation_and_ground_state": ["The learned potential PET-OMat, first guess at the structure, which DFT may not use (9 atoms): 11 s on 4 vCPUs (AMD EPYC).", "r²SCAN single point (9 atoms, 96 k-points, spin-polarised): 21 s on 4 vCPUs (AMD EPYC).", "r²SCAN relaxation, 2 runs (spin-polarised): 16 s (9 atoms, 360 k-points, 6 steps) and 20 s (18 atoms, 180 k-points, 5 steps) on 16 vCPUs (AMD EPYC).", "r²SCAN single point, 12 runs: from 7 s (9 atoms, 243 k-points, light settings) to 36 s (9 atoms, 768 k-points, spin-polarised) on 4 vCPUs (AMD EPYC), summing to 3.6 min.", "r²SCAN single point, 5 runs (18 atoms, spin-polarised): from 17 s (384 k-points) to 26 s (162 k-points, light settings) on 16 vCPUs (AMD EPYC), summing to 1.8 min.", "r²SCAN single point with band energies (18 atoms, 384 k-points, bands at 78 k-points, spin-polarised): 33 s on 16 vCPUs (AMD EPYC).", "Together these used 63 vCPU-minutes."]}}